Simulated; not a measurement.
{"formula": "Hg2HfCl5", "space_group": "P-1", "property": "electric field gradients and quadrupole couplings", "method": {"name": "r²SCAN+rVV10", "program": "dft", "known_error": "These runs use's own PAW data, which differ from the ground state's."}, "notes": ["The gradients are for atoms at rest. Vzz is the tensor's principal value of largest size. A coupling is the size of eQVzz/h, for the isotope's tabulated quadrupole moment Q (Stone, IAEA, INDC(NDS)-0833, 2021). A site's number counts its element's sites in the structure's order.", "Spin–orbit coupling is left out, which can move the gradients at and beside Hg and Hf. In our tests it moved some heavy elements' by next to nothing, and Bi's in Bi₂Se₃ by over half.", "We haven't compared a gradient at Hg with measurement, so the known error doesn't cover it."], "caution": "Some of these results are doubtful; see the notes after them.", "values": {"sites": {"Hg": {"Vzz_1e21_V_per_m2": -27.4, "asymmetry": 0.41, "Vzz_axis": "at 13° to its shortest bond (to Hg)", "isotope": "201Hg", "quadrupole_coupling_size_MHz": 256, "highest_NQR_line_MHz": 132}, "Hf": {"Vzz_1e21_V_per_m2": 34.4, "asymmetry": 0.29, "isotope": "177Hf", "quadrupole_coupling_size_MHz": 2804, "highest_NQR_line_MHz": 596}, "Cl1": {"Vzz_1e21_V_per_m2": 14.3, "asymmetry": 0.12, "isotope": "35Cl", "quadrupole_coupling_size_MHz": 28.2, "highest_NQR_line_MHz": 14.2}, "Cl2": {"Vzz_1e21_V_per_m2": 5.84, "asymmetry": 0.18, "isotope": "35Cl", "quadrupole_coupling_size_MHz": 11.5, "highest_NQR_line_MHz": 5.8}, "Cl3": {"Vzz_1e21_V_per_m2": 4.72, "asymmetry": 0.86, "isotope": "35Cl", "quadrupole_coupling_size_MHz": 9.32, "highest_NQR_line_MHz": 5.21}}}, "structure": {"cell": {"a": 5.072, "b": 6.236, "c": 8.254, "alpha": 97.87, "beta": 104.19, "gamma": 113.93}, "sites": [["Hg", "2i", 0.255, 0.4768, 0.5473], ["Hf", "1a", 0, 0, 0], ["Cl", "1d", 0.5, 0, 0], ["Cl", "2i", 0.0895, 0.9427, 0.2907], ["Cl", "2i", 0.266, 0.4334, 0.1244]], "relaxed_in": "r²SCAN+rVV10", "starting_structure": "a calculated one from the Alexandria database"}, "ground_state": {"method": "r²SCAN+rVV10", "program": "dft", "energy_above_hull_meV_per_atom": 82, "magnetic_order": "none"}, "notes_on_the_results": {"notes": ["At Hf, Cl1, Cl2 and Cl3, a coarser mesh of k-points may change the gradient by up to a quarter, or by 0.04 × 10²¹ V/m² where it is small.", "Where the asymmetry is near 1, Vzz's sign and axis say little.", "The remaining notes are on the crystal's structure and ground state.", "The crystal's relaxation began in space group P1 with 8 atoms in the primitive cell, and ended within 0.03 Å of the higher symmetry of space group P-1."]}, "run_times": {"this_property": ["r²SCAN+rVV10 single point with electric field gradients (8 atoms, 1,872 k-points): 3.7 min on 16 vCPUs (Intel Xeon).", "r²SCAN+rVV10 single point with electric field gradients on a coarser k-mesh as a check (8 atoms, 910 k-points): 32 s on 16 vCPUs (Intel Xeon).", "Together these used 68 vCPU-minutes."]}}